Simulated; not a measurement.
{"material": "amorphous Nb₀.₇Hf₀.₃O₂.₀₁N₀.₂₂ on GaN", "family": "amorphous insulators on GaN and silicon carbide", "design": {"channel": "GaN", "host": "Nb", "guest": "Hf", "share": 0.3, "nitrogen": 0.1}, "what": "one periodic stack of amorphous Nb₀.₇Hf₀.₃O₂.₀₁N₀.₂₂ and GaN(0001), with two interfaces", "formula": "Ga120Hf10Nb23H18N129O73", "method": "Quenched from the melt with the learned potential PET-MAD, and partly relaxed in r²SCAN with the channel's inner planes held. The barriers use this stack's line-up, HSE06 edges for the channel, and dielectric-dependent PBE0 edges for the vibrating glass. The channel is two mirrored halves, whose backs are capped with hydrogen and face each other across a gap.", "check_against_measurements": {"summary": "Barriers for holes were compared with 18 photoemission values from three groups, mostly of simple oxides on GaN. A change of insulator within one group's values was 0.63 eV off, against 1.03 eV for predicting no change, but among the metal oxides alone it was hardly better than predicting no change. Barriers for electrons failed the same check (1.6 eV off, no better than no change), and oxynitrides, the interface's own dipole and the other properties are unchecked.", "properties": {"barrier for holes": {"bar": "missed, with an error in a change of 0.63 eV, where 0.5 was allowed and predicting no change gives 1.03", "least_change_taken_as_resolved": "0.65 eV"}}, "failed": {"barrier for electrons": "an error in a change of 1.63 eV, against a bar of 0.50 and 1.60 for predicting no change"}}, "known_limit": "Against 12 measured cases on GaN and SiC, ten of this method's conduction edges were within about 0.8 eV, as often high as low. MgO's was about 3 eV too low, and that of an oxide of Al and Ti 1.5 eV too high. So a change in the barrier for electrons between insulators was no better than predicting none.", "caveats": ["By our own rule, a cell is partly crystallised if its cations' strongest Bragg peak is over half a perfect crystal's. Glassy ones have 0.15 to 0.4 of it, and some lie between.", "The hybrid's gaps of these glasses can miss those of real films by about 2 eV either way. Silica's is 9.9 eV against a measured 8.9 (Afanas'ev and Stesmans, 2000), and MgO's barriers on GaN are 2.3 eV for holes and 0.1 for electrons, against a measured 1.2 and 2.8 (Supardan and colleagues, 2019)."], "quench_ps": 13.8, "partly_crystallised": false, "strongest_bragg_peak_of_the_cations": 0.414, "barriers_ev": {"electrons": 0.833, "holes": 0.453}, "r2scan_gap_at_one_k_point_ev": 1.894, "largest_force_left_ev_angstrom": 0.082, "structure_from_learned_potential": {"lattice_angstrom": [[9.567, 5.524, 0.0], [-9.567, 5.524, 0.0], [0.0, 0.0, 49.405]], "sites_fractional": [["Ga", 0.9976, 0.4976, 0.5675], ["Ga", 0.1638, 0.8348, 0.5689], ["Ga", 0.9999, 0.0008, 0.5659], ["Ga", 0.1657, 0.333, 0.5681], ["Ga", 0.3311, 0.6665, 0.5678], ["Ga", 0.3299, 0.1651, 0.5689], ["Ga", 0.4972, 0.5006, 0.5688], ["Ga", 0.6648, 0.835, 0.5675], ["Ga", 0.4953, 0.998, 0.5688], ["Ga", 0.6649, 0.3338, 0.5685], ["Ga", 0.8332, 0.6688, 0.567], ["Ga", 0.8333, 0.1671, 0.5675], ["N", 0.1639, 0.6678, 0.5559], ["N", 0.3299, 0.9999, 0.5549], ["N", 0.1671, 0.1681, 0.5544], ["N", 0.3319, 0.5003, 0.5546], ["N", 0.4972, 0.8328, 0.5551], ["N", 0.4973, 0.3333, 0.556], ["N", 0.6641, 0.6664, 0.5556], ["N", 0.8318, 0.0006, 0.5539], ["N", 0.6644, 0.166, 0.5559], ["N", 0.831, 0.4998, 0.5552], ["N", 0.9998, 0.8338, 0.554], ["N", 0.9997, 0.3324, 0.5543], ["Ga", 0.1665, 0.6672, 0.5158], ["Ga", 0.3326, 1.0, 0.5157], ["Ga", 0.1673, 0.1673, 0.5153], ["Ga", 0.3331, 0.4998, 0.5155], ["Ga", 0.4996, 0.8334, 0.5156], ["Ga", 0.4993, 0.3332, 0.516], ["Ga", 0.666, 0.6665, 0.5157], ["Ga", 0.8332, 0.0003, 0.515], ["Ga", 0.6662, 0.1663, 0.5159], ["Ga", 0.833, 0.4998, 0.5155], ["Ga", 0.0006, 0.8335, 0.515], ["Ga", 0.0004, 0.333, 0.5152], ["N", 0.0, 0.5, 0.5024], ["N", 0.1667, 0.8333, 0.5024], ["N", 0.0, 0.0, 0.5024], ["N", 0.1667, 0.3333, 0.5024], ["N", 0.3333, 0.6667, 0.5024], ["N", 0.3333, 0.1667, 0.5024], ["N", 0.5, 0.5, 0.5024], ["N", 0.6667, 0.8333, 0.5024], ["N", 0.5, 0.0, 0.5024], ["N", 0.6667, 0.3333, 0.5024], ["N", 0.8333, 0.6667, 0.5024], ["N", 0.8333, 0.1667, 0.5024], ["Ga", 0.0, 0.5, 0.4628], ["Ga", 0.1667, 0.8333, 0.4628], ["Ga", 0.0, 0.0, 0.4628], ["Ga", 0.1667, 0.3333, 0.4628], ["Ga", 0.3333, 0.6667, 0.4628], ["Ga", 0.3333, 0.1667, 0.4628], ["Ga", 0.5, 0.5, 0.4628], ["Ga", 0.6667, 0.8333, 0.4628], ["Ga", 0.5, 0.0, 0.4628], ["Ga", 0.6667, 0.3333, 0.4628], ["Ga", 0.8333, 0.6667, 0.4628], ["Ga", 0.8333, 0.1667, 0.4628], ["N", 0.1667, 0.6667, 0.4498], ["N", 0.3333, 1.0, 0.4498], ["N", 0.1667, 0.1667, 0.4498], ["N", 0.3333, 0.5, 0.4498], ["N", 0.5, 0.8333, 0.4498], ["N", 0.5, 0.3333, 0.4498], ["N", 0.6667, 0.6667, 0.4498], ["N", 0.8333, 1.0, 0.4498], ["N", 0.6667, 0.1667, 0.4498], ["N", 0.8333, 0.5, 0.4498], ["N", 0.0, 0.8333, 0.4498], ["N", 1.0, 0.3333, 0.4498], ["Ga", 0.1667, 0.6667, 0.4102], ["Ga", 0.3333, 1.0, 0.4102], ["Ga", 0.1667, 0.1667, 0.4102], ["Ga", 0.3333, 0.5, 0.4102], ["Ga", 0.5, 0.8333, 0.4102], ["Ga", 0.5, 0.3333, 0.4102], ["Ga", 0.6667, 0.6667, 0.4102], ["Ga", 0.8333, 1.0, 0.4102], ["Ga", 0.6667, 0.1667, 0.4102], ["Ga", 0.8333, 0.5, 0.4102], ["Ga", 0.0, 0.8333, 0.4102], ["Ga", 1.0, 0.3333, 0.4102], ["N", 0.0, 0.5, 0.3972], ["N", 0.1667, 0.8333, 0.3972], ["N", 0.0, 0.0, 0.3972], ["N", 0.1667, 0.3333, 0.3972], ["N", 0.3333, 0.6667, 0.3972], ["N", 0.3333, 0.1667, 0.3972], ["N", 0.5, 0.5, 0.3972], ["N", 0.6667, 0.8333, 0.3972], ["N", 0.5, 0.0, 0.3972], ["N", 0.6667, 0.3333, 0.3972], ["N", 0.8333, 0.6667, 0.3972], ["N", 0.8333, 0.1667, 0.3972], ["Ga", 0.0, 0.5, 0.3576], ["Ga", 0.1667, 0.8333, 0.3576], ["Ga", 0.0, 0.0, 0.3576], ["Ga", 0.1667, 0.3333, 0.3576], ["Ga", 0.3333, 0.6667, 0.3576], ["Ga", 0.3333, 0.1667, 0.3576], ["Ga", 0.5, 0.5, 0.3576], ["Ga", 0.6667, 0.8333, 0.3576], ["Ga", 0.5, 0.0, 0.3576], ["Ga", 0.6667, 0.3333, 0.3576], ["Ga", 0.8333, 0.6667, 0.3576], ["Ga", 0.8333, 0.1667, 0.3576], ["N", 0.1667, 0.6667, 0.3447], ["N", 0.3333, 1.0, 0.3447], ["N", 0.1667, 0.1667, 0.3447], ["N", 0.3333, 0.5, 0.3447], ["N", 0.5, 0.8333, 0.3447], ["N", 0.5, 0.3333, 0.3447], ["N", 0.6667, 0.6667, 0.3447], ["N", 0.8333, 1.0, 0.3447], ["N", 0.6667, 0.1667, 0.3447], ["N", 0.8333, 0.5, 0.3447], ["N", 0.0, 0.8333, 0.3447], ["N", 1.0, 0.3333, 0.3447], ["H", 0.3333, 1.0, 0.324], ["H", 0.1667, 0.1667, 0.324], ["H", 0.3333, 0.5, 0.324], ["H", 0.5, 0.8333, 0.324], ["H", 0.6667, 0.6667, 0.324], ["H", 0.6667, 0.1667, 0.324], ["H", 0.8333, 0.5, 0.324], ["H", 0.0, 0.8333, 0.324], ["H", 1.0, 0.3333, 0.324], ["Ga", 0.0027, 0.5014, 0.9999], ["Ga", 0.1683, 0.8386, 0.9978], ["Ga", 0.0047, 0.0072, 0.0019], ["Ga", 0.1688, 0.3371, 0.0017], ["Ga", 0.3387, 0.6744, 0.0007], ["Ga", 0.3341, 0.169, 0.9987], ["Ga", 0.4949, 0.4989, 0.0002], ["Ga", 0.672, 0.8426, 0.9997], ["Ga", 0.504, 0.0043, 0.9972], ["Ga", 0.6657, 0.3333, 0.001], ["Ga", 0.834, 0.6694, 0.0067], ["Ga", 0.8391, 0.1713, 0.0006], ["N", 0.1667, 0.6719, 0.0116], ["N", 0.3354, 0.0016, 0.0117], ["N", 0.1724, 0.1721, 0.0137], ["N", 0.3339, 0.5055, 0.0138], ["N", 0.5071, 0.8423, 0.0135], ["N", 0.4992, 0.3349, 0.0131], ["N", 0.6653, 0.6691, 0.0117], ["N", 0.8371, 0.0034, 0.014], ["N", 0.67, 0.1687, 0.0127], ["N", 0.8346, 0.5018, 0.0125], ["N", 0.0018, 0.8361, 0.0132], ["N", 0.0026, 0.3381, 0.0142], ["Ga", 0.1669, 0.6678, 0.0519], ["Ga", 0.3344, 0.0003, 0.0516], ["Ga", 0.1685, 0.168, 0.0529], ["Ga", 0.3331, 0.5009, 0.0529], ["Ga", 0.5012, 0.8355, 0.0524], ["Ga", 0.499, 0.3328, 0.0524], ["Ga", 0.6644, 0.6671, 0.0529], ["Ga", 0.8335, 0.0005, 0.0529], ["Ga", 0.6665, 0.1655, 0.0522], ["Ga", 0.8336, 0.4982, 0.0532], ["Ga", 0.0026, 0.8354, 0.0533], ["Ga", 0.0002, 0.3335, 0.053], ["N", 0.0, 0.5, 0.0655], ["N", 0.1667, 0.8333, 0.0655], ["N", 0.0, 0.0, 0.0655], ["N", 0.1667, 0.3333, 0.0655], ["N", 0.3333, 0.6667, 0.0655], ["N", 0.3333, 0.1667, 0.0655], ["N", 0.5, 0.5, 0.0655], ["N", 0.6667, 0.8333, 0.0655], ["N", 0.5, 0.0, 0.0655], ["N", 0.6667, 0.3333, 0.0655], ["N", 0.8333, 0.6667, 0.0655], ["N", 0.8333, 0.1667, 0.0655], ["Ga", 0.0, 0.5, 0.1051], ["Ga", 0.1667, 0.8333, 0.1051], ["Ga", 0.0, 0.0, 0.1051], ["Ga", 0.1667, 0.3333, 0.1051], ["Ga", 0.3333, 0.6667, 0.1051], ["Ga", 0.3333, 0.1667, 0.1051], ["Ga", 0.5, 0.5, 0.1051], ["Ga", 0.6667, 0.8333, 0.1051], ["Ga", 0.5, 0.0, 0.1051], ["Ga", 0.6667, 0.3333, 0.1051], ["Ga", 0.8333, 0.6667, 0.1051], ["Ga", 0.8333, 0.1667, 0.1051], ["N", 0.1667, 0.6667, 0.1181], ["N", 0.3333, 1.0, 0.1181], ["N", 0.1667, 0.1667, 0.1181], ["N", 0.3333, 0.5, 0.1181], ["N", 0.5, 0.8333, 0.1181], ["N", 0.5, 0.3333, 0.1181], ["N", 0.6667, 0.6667, 0.1181], ["N", 0.8333, 1.0, 0.1181], ["N", 0.6667, 0.1667, 0.1181], ["N", 0.8333, 0.5, 0.1181], ["N", 0.0, 0.8333, 0.1181], ["N", 1.0, 0.3333, 0.1181], ["Ga", 0.1667, 0.6667, 0.1577], ["Ga", 0.3333, 1.0, 0.1577], ["Ga", 0.1667, 0.1667, 0.1577], ["Ga", 0.3333, 0.5, 0.1577], ["Ga", 0.5, 0.8333, 0.1577], ["Ga", 0.5, 0.3333, 0.1577], ["Ga", 0.6667, 0.6667, 0.1577], ["Ga", 0.8333, 1.0, 0.1577], ["Ga", 0.6667, 0.1667, 0.1577], ["Ga", 0.8333, 0.5, 0.1577], ["Ga", 0.0, 0.8333, 0.1577], ["Ga", 1.0, 0.3333, 0.1577], ["N", 0.0, 0.5, 0.1707], ["N", 0.1667, 0.8333, 0.1707], ["N", 0.0, 0.0, 0.1707], ["N", 0.1667, 0.3333, 0.1707], ["N", 0.3333, 0.6667, 0.1707], ["N", 0.3333, 0.1667, 0.1707], ["N", 0.5, 0.5, 0.1707], ["N", 0.6667, 0.8333, 0.1707], ["N", 0.5, 0.0, 0.1707], ["N", 0.6667, 0.3333, 0.1707], ["N", 0.8333, 0.6667, 0.1707], ["N", 0.8333, 0.1667, 0.1707], ["Ga", 0.0, 0.5, 0.2103], ["Ga", 0.1667, 0.8333, 0.2103], ["Ga", 0.0, 0.0, 0.2103], ["Ga", 0.1667, 0.3333, 0.2103], ["Ga", 0.3333, 0.6667, 0.2103], ["Ga", 0.3333, 0.1667, 0.2103], ["Ga", 0.5, 0.5, 0.2103], ["Ga", 0.6667, 0.8333, 0.2103], ["Ga", 0.5, 0.0, 0.2103], ["Ga", 0.6667, 0.3333, 0.2103], ["Ga", 0.8333, 0.6667, 0.2103], ["Ga", 0.8333, 0.1667, 0.2103], ["N", 0.1667, 0.6667, 0.2232], ["N", 0.3333, 1.0, 0.2232], ["N", 0.1667, 0.1667, 0.2232], ["N", 0.3333, 0.5, 0.2232], ["N", 0.5, 0.8333, 0.2232], ["N", 0.5, 0.3333, 0.2232], ["N", 0.6667, 0.6667, 0.2232], ["N", 0.8333, 1.0, 0.2232], ["N", 0.6667, 0.1667, 0.2232], ["N", 0.8333, 0.5, 0.2232], ["N", 0.0, 0.8333, 0.2232], ["N", 1.0, 0.3333, 0.2232], ["H", 0.3333, 1.0, 0.2439], ["H", 0.1667, 0.1667, 0.2439], ["H", 0.3333, 0.5, 0.2439], ["H", 0.5, 0.8333, 0.2439], ["H", 0.6667, 0.6667, 0.2439], ["H", 0.6667, 0.1667, 0.2439], ["H", 0.8333, 0.5, 0.2439], ["H", 0.0, 0.8333, 0.2439], ["H", 1.0, 0.3333, 0.2439], ["O", 0.1902, 0.5067, 0.9204], ["Nb", 0.3371, 0.6255, 0.8912], ["Nb", 0.9729, 0.3364, 0.6304], ["O", 0.2532, 0.2792, 0.9136], ["Nb", 0.3156, 0.1763, 0.7394], ["O", 0.8407, 0.6551, 0.7074], ["O", 0.4815, 0.6533, 0.9212], ["O", 0.3198, 0.6396, 0.6051], ["O", 0.8563, 0.8655, 0.648], ["O", 0.0674, 0.2347, 0.8684], ["O", 0.6994, 0.9745, 0.9128], ["O", 0.878, 0.3133, 0.8626], ["O", 0.0578, 0.5817, 0.6896], ["O", 0.6422, 0.3198, 0.9643], ["O", 0.3054, 0.1451, 0.6066], ["Nb", 0.4779, 0.8966, 0.8381], ["O", 0.3819, 0.5802, 0.6629], ["N", 0.1772, 0.3282, 0.6068], ["Nb", 0.5251, 0.1823, 0.9405], ["O", 0.7101, 0.5575, 0.7572], ["O", 0.1509, 0.8424, 0.6069], ["N", 0.3435, 0.9417, 0.857], ["O", 0.6276, 0.1864, 0.9083], ["Nb", 0.0483, 0.3732, 0.9418], ["Nb", 0.6548, 0.3054, 0.6423], ["O", 0.6825, 0.4565, 0.6646], ["N", 0.827, 0.3186, 0.6528], ["O", 0.3963, 0.4867, 0.8844], ["Nb", 0.152, 0.0039, 0.9384], ["Hf", 0.6225, 0.4044, 0.7882], ["O", 0.2675, 0.4222, 0.7158], ["O", 0.8029, 0.3882, 0.7102], ["Hf", 0.3958, 0.5449, 0.8096], ["O", 0.6452, 0.0334, 0.8535], ["O", 0.1626, 0.3415, 0.9642], ["Nb", 0.046, 0.3756, 0.8452], ["O", 0.1393, 0.863, 0.9611], ["Nb", 0.9807, 0.8123, 0.6295], ["O", 0.3264, 0.1541, 0.9608], ["Nb", 0.1737, 0.1724, 0.6304], ["O", 0.3765, 0.7188, 0.9657], ["Hf", 0.3602, 0.1078, 0.8281], ["O", 0.0178, 0.0194, 0.9651], ["O", 0.3092, 0.7276, 0.7659], ["O", 0.6859, 0.871, 0.6042], ["Nb", 0.9258, 0.0462, 0.7461], ["O", 0.5106, 0.6451, 0.7496], ["Nb", 0.8648, 0.5457, 0.6845], ["O", 0.3565, 0.8045, 0.9112], ["Nb", 0.3289, 0.5032, 0.6248], ["O", 0.9985, 0.1646, 0.6458], ["O", 0.8583, 0.695, 0.6037], ["Nb", 0.2917, 0.8769, 0.7753], ["O", 0.4516, 0.7621, 0.8669], ["O", 0.0137, 0.2661, 0.8149], ["O", 0.4606, 0.4799, 0.9639], ["O", 0.1172, 0.8552, 0.9054], ["Hf", 0.5174, 0.8389, 0.9406], ["O", 0.9254, 0.224, 0.9154], ["O", 0.2738, 0.3994, 0.8367], ["O", 0.139, 0.477, 0.6489], ["Nb", 0.8471, 0.9925, 0.6233], ["Nb", 0.0051, 0.5728, 0.7911], ["O", 0.656, 0.3376, 0.6057], ["Hf", 0.3141, 0.5726, 0.7428], ["O", 0.8786, 0.1804, 0.9644], ["O", 0.4614, 0.7463, 0.8162], ["O", 0.1031, 0.7753, 0.7872], ["O", 0.5722, 0.5686, 0.7023], ["Nb", 0.4238, 0.4452, 0.9275], ["O", 0.3045, 0.1695, 0.8632], ["O", 0.9282, 0.0602, 0.7829], ["O", 0.8622, 0.1716, 0.7346], ["Nb", 0.2945, 0.9193, 0.8944], ["O", 0.9589, 0.6788, 0.6544], ["N", 0.8138, 0.8631, 0.7356], ["N", 0.997, 0.0017, 0.6045], ["O", 0.981, 0.4582, 0.6038], ["O", 0.6954, 0.8749, 0.962], ["Hf", 0.8667, 0.0335, 0.9386], ["O", 0.29, 0.811, 0.6573], ["O", 0.5519, 0.5209, 0.8057], ["O", 0.3137, 0.0041, 0.7468], ["Hf", 0.7529, 0.1458, 0.8879], ["O", 0.4577, 0.9819, 0.6046], ["Hf", 0.3938, 0.4263, 0.6882], ["O", 0.1818, 0.5355, 0.8688], ["O", 0.4393, 0.2991, 0.7637], ["O", 0.8493, 0.1663, 0.6054], ["O", 0.3201, 0.6858, 0.7092], ["O", 0.1539, 0.9989, 0.6469], ["Nb", 0.2374, 0.6452, 0.6752], ["O", 0.8274, 0.5091, 0.8025], ["O", 0.3723, 0.2446, 0.7049], ["O", 0.3099, 0.3212, 0.6517], ["Nb", 0.2527, 0.2947, 0.8739], ["O", 0.2622, 0.437, 0.7789], ["N", 0.5154, 0.0249, 0.958], ["Nb", 0.6828, 0.6652, 0.7329], ["O", 0.4778, 0.5083, 0.6063], ["O", 0.9923, 0.4761, 0.9625], ["Hf", 0.3298, 0.9782, 0.6313], ["O", 0.5344, 0.264, 0.8184], ["O", 0.0095, 0.0068, 0.9174], ["Hf", 0.1318, 0.2215, 0.7901], ["O", 0.0905, 0.535, 0.8199], ["N", 0.1356, 0.1506, 0.7485], ["O", 0.4901, 0.1435, 0.6517], ["N", 0.0074, 0.4749, 0.7598], ["O", 0.2183, 0.1237, 0.8068], ["N", 0.4054, 0.9654, 0.8052], ["Nb", 0.8432, 0.331, 0.7425], ["O", 0.6981, 0.2881, 0.7653], ["O", 0.5364, 0.3799, 0.9202], ["O", 0.3422, 0.0767, 0.9163]]}, "structure_after_r2scan": {"lattice_angstrom": [[9.567, 5.524, 0.0], [-9.567, 5.524, 0.0], [0.0, 0.0, 49.405]], "sites_fractional": [["Ga", 0.9991, 0.4954, 0.5677], ["Ga", 0.1643, 0.8325, 0.5689], ["Ga", 0.0005, 0.9983, 0.5661], ["Ga", 0.1671, 0.3304, 0.5683], ["Ga", 0.3322, 0.6643, 0.5678], ["Ga", 0.3307, 0.1627, 0.5686], ["Ga", 0.4988, 0.4989, 0.5684], ["Ga", 0.6665, 0.8345, 0.5676], ["Ga", 0.4956, 0.9957, 0.5684], ["Ga", 0.6655, 0.3317, 0.5687], ["Ga", 0.8341, 0.6669, 0.567], ["Ga", 0.8346, 0.1652, 0.5678], ["N", 0.1651, 0.6657, 0.5559], ["N", 0.3302, 0.9977, 0.5548], ["N", 0.1678, 0.1656, 0.5544], ["N", 0.3328, 0.4982, 0.5545], ["N", 0.4983, 0.8307, 0.5551], ["N", 0.4984, 0.3313, 0.556], ["N", 0.6656, 0.6657, 0.5556], ["N", 0.8334, 0.9996, 0.554], ["N", 0.6656, 0.1642, 0.5561], ["N", 0.8323, 0.4978, 0.5554], ["N", 0.0005, 0.8318, 0.554], ["N", 0.0008, 0.3303, 0.5544], ["Ga", 0.1666, 0.667, 0.5159], ["Ga", 0.3326, 0.9998, 0.5157], ["Ga", 0.1673, 0.1671, 0.5153], ["Ga", 0.3331, 0.4996, 0.5155], ["Ga", 0.4997, 0.8331, 0.5156], ["Ga", 0.4994, 0.3329, 0.516], ["Ga", 0.6663, 0.6666, 0.5157], ["Ga", 0.8334, 0.0003, 0.5151], ["Ga", 0.6665, 0.1662, 0.516], ["Ga", 0.8332, 0.4995, 0.5157], ["Ga", 0.0007, 0.8333, 0.5151], ["Ga", 0.0005, 0.3327, 0.5154], ["N", 0.0, 0.5, 0.5024], ["N", 0.1667, 0.8333, 0.5024], ["N", 0.0, 0.0, 0.5024], ["N", 0.1667, 0.3333, 0.5024], ["N", 0.3333, 0.6667, 0.5024], ["N", 0.3333, 0.1667, 0.5024], ["N", 0.5, 0.5, 0.5024], ["N", 0.6667, 0.8333, 0.5024], ["N", 0.5, 0.0, 0.5024], ["N", 0.6667, 0.3333, 0.5024], ["N", 0.8333, 0.6667, 0.5024], ["N", 0.8333, 0.1667, 0.5024], ["Ga", 0.0, 0.5, 0.4628], ["Ga", 0.1667, 0.8333, 0.4628], ["Ga", 0.0, 0.0, 0.4628], ["Ga", 0.1667, 0.3333, 0.4628], ["Ga", 0.3333, 0.6667, 0.4628], ["Ga", 0.3333, 0.1667, 0.4628], ["Ga", 0.5, 0.5, 0.4628], ["Ga", 0.6667, 0.8333, 0.4628], ["Ga", 0.5, 0.0, 0.4628], ["Ga", 0.6667, 0.3333, 0.4628], ["Ga", 0.8333, 0.6667, 0.4628], ["Ga", 0.8333, 0.1667, 0.4628], ["N", 0.1667, 0.6667, 0.4498], ["N", 0.3333, 1.0, 0.4498], ["N", 0.1667, 0.1667, 0.4498], ["N", 0.3333, 0.5, 0.4498], ["N", 0.5, 0.8333, 0.4498], ["N", 0.5, 0.3333, 0.4498], ["N", 0.6667, 0.6667, 0.4498], ["N", 0.8333, 1.0, 0.4498], ["N", 0.6667, 0.1667, 0.4498], ["N", 0.8333, 0.5, 0.4498], ["N", 0.0, 0.8333, 0.4498], ["N", 1.0, 0.3333, 0.4498], ["Ga", 0.1667, 0.6667, 0.4102], ["Ga", 0.3333, 1.0, 0.4102], ["Ga", 0.1667, 0.1667, 0.4102], ["Ga", 0.3333, 0.5, 0.4102], ["Ga", 0.5, 0.8333, 0.4102], ["Ga", 0.5, 0.3333, 0.4102], ["Ga", 0.6667, 0.6667, 0.4102], ["Ga", 0.8333, 1.0, 0.4102], ["Ga", 0.6667, 0.1667, 0.4102], ["Ga", 0.8333, 0.5, 0.4102], ["Ga", 0.0, 0.8333, 0.4102], ["Ga", 1.0, 0.3333, 0.4102], ["N", 0.0, 0.5, 0.3972], ["N", 0.1667, 0.8333, 0.3972], ["N", 0.0, 0.0, 0.3972], ["N", 0.1667, 0.3333, 0.3972], ["N", 0.3333, 0.6667, 0.3972], ["N", 0.3333, 0.1667, 0.3972], ["N", 0.5, 0.5, 0.3972], ["N", 0.6667, 0.8333, 0.3972], ["N", 0.5, 0.0, 0.3972], ["N", 0.6667, 0.3333, 0.3972], ["N", 0.8333, 0.6667, 0.3972], ["N", 0.8333, 0.1667, 0.3972], ["Ga", 0.0, 0.5, 0.3576], ["Ga", 0.1667, 0.8333, 0.3576], ["Ga", 0.0, 0.0, 0.3576], ["Ga", 0.1667, 0.3333, 0.3576], ["Ga", 0.3333, 0.6667, 0.3576], ["Ga", 0.3333, 0.1667, 0.3576], ["Ga", 0.5, 0.5, 0.3576], ["Ga", 0.6667, 0.8333, 0.3576], ["Ga", 0.5, 0.0, 0.3576], ["Ga", 0.6667, 0.3333, 0.3576], ["Ga", 0.8333, 0.6667, 0.3576], ["Ga", 0.8333, 0.1667, 0.3576], ["N", 0.1667, 0.6667, 0.3447], ["N", 0.3333, 1.0, 0.3447], ["N", 0.1667, 0.1667, 0.3447], ["N", 0.3333, 0.5, 0.3447], ["N", 0.5, 0.8333, 0.3447], ["N", 0.5, 0.3333, 0.3447], ["N", 0.6667, 0.6667, 0.3447], ["N", 0.8333, 1.0, 0.3447], ["N", 0.6667, 0.1667, 0.3447], ["N", 0.8333, 0.5, 0.3447], ["N", 0.0, 0.8333, 0.3447], ["N", 1.0, 0.3333, 0.3447], ["H", 0.3333, 1.0, 0.324], ["H", 0.1667, 0.1667, 0.324], ["H", 0.3333, 0.5, 0.324], ["H", 0.5, 0.8333, 0.324], ["H", 0.6667, 0.6667, 0.324], ["H", 0.6667, 0.1667, 0.324], ["H", 0.8333, 0.5, 0.324], ["H", 0.0, 0.8333, 0.324], ["H", 1.0, 0.3333, 0.324], ["Ga", 0.9998, 0.4992, 0.9999], ["Ga", 0.167, 0.8365, 0.9984], ["Ga", 0.0024, 0.0037, 0.0017], ["Ga", 0.1674, 0.3368, 0.0006], ["Ga", 0.3382, 0.672, 0.0004], ["Ga", 0.3326, 0.1665, 0.9982], ["Ga", 0.4938, 0.4964, 0.9987], ["Ga", 0.671, 0.8407, 0.9995], ["Ga", 0.5026, 0.0021, 0.9972], ["Ga", 0.6637, 0.3311, 0.0003], ["Ga", 0.8332, 0.6683, 0.0063], ["Ga", 0.8385, 0.1698, 0.0006], ["N", 0.1657, 0.6691, 0.0116], ["N", 0.3346, 0.0004, 0.0119], ["N", 0.1706, 0.171, 0.0129], ["N", 0.3337, 0.503, 0.0133], ["N", 0.5061, 0.8405, 0.0134], ["N", 0.4978, 0.3331, 0.0127], ["N", 0.6638, 0.6668, 0.0115], ["N", 0.836, 0.0019, 0.014], ["N", 0.6694, 0.1675, 0.0125], ["N", 0.8321, 0.4998, 0.0126], ["N", 0.0007, 0.8342, 0.0137], ["N", 0.0021, 0.337, 0.0141], ["Ga", 0.1669, 0.6674, 0.0518], ["Ga", 0.3344, 0.0004, 0.0516], ["Ga", 0.1684, 0.1682, 0.0524], ["Ga", 0.3331, 0.5004, 0.0524], ["Ga", 0.5011, 0.8355, 0.0523], ["Ga", 0.4988, 0.3327, 0.0521], ["Ga", 0.6639, 0.6667, 0.0526], ["Ga", 0.8333, 0.0004, 0.0528], ["Ga", 0.6664, 0.1654, 0.052], ["Ga", 0.8331, 0.4979, 0.0531], ["Ga", 0.0022, 0.8351, 0.0534], ["Ga", 0.0004, 0.3334, 0.0529], ["N", 0.0, 0.5, 0.0655], ["N", 0.1667, 0.8333, 0.0655], ["N", 0.0, 0.0, 0.0655], ["N", 0.1667, 0.3333, 0.0655], ["N", 0.3333, 0.6667, 0.0655], ["N", 0.3333, 0.1667, 0.0655], ["N", 0.5, 0.5, 0.0655], ["N", 0.6667, 0.8333, 0.0655], ["N", 0.5, 0.0, 0.0655], ["N", 0.6667, 0.3333, 0.0655], ["N", 0.8333, 0.6667, 0.0655], ["N", 0.8333, 0.1667, 0.0655], ["Ga", 0.0, 0.5, 0.1051], ["Ga", 0.1667, 0.8333, 0.1051], ["Ga", 0.0, 0.0, 0.1051], ["Ga", 0.1667, 0.3333, 0.1051], ["Ga", 0.3333, 0.6667, 0.1051], ["Ga", 0.3333, 0.1667, 0.1051], ["Ga", 0.5, 0.5, 0.1051], ["Ga", 0.6667, 0.8333, 0.1051], ["Ga", 0.5, 0.0, 0.1051], ["Ga", 0.6667, 0.3333, 0.1051], ["Ga", 0.8333, 0.6667, 0.1051], ["Ga", 0.8333, 0.1667, 0.1051], ["N", 0.1667, 0.6667, 0.1181], ["N", 0.3333, 1.0, 0.1181], ["N", 0.1667, 0.1667, 0.1181], ["N", 0.3333, 0.5, 0.1181], ["N", 0.5, 0.8333, 0.1181], ["N", 0.5, 0.3333, 0.1181], ["N", 0.6667, 0.6667, 0.1181], ["N", 0.8333, 1.0, 0.1181], ["N", 0.6667, 0.1667, 0.1181], ["N", 0.8333, 0.5, 0.1181], ["N", 0.0, 0.8333, 0.1181], ["N", 1.0, 0.3333, 0.1181], ["Ga", 0.1667, 0.6667, 0.1577], ["Ga", 0.3333, 1.0, 0.1577], ["Ga", 0.1667, 0.1667, 0.1577], ["Ga", 0.3333, 0.5, 0.1577], ["Ga", 0.5, 0.8333, 0.1577], ["Ga", 0.5, 0.3333, 0.1577], ["Ga", 0.6667, 0.6667, 0.1577], ["Ga", 0.8333, 1.0, 0.1577], ["Ga", 0.6667, 0.1667, 0.1577], ["Ga", 0.8333, 0.5, 0.1577], ["Ga", 0.0, 0.8333, 0.1577], ["Ga", 1.0, 0.3333, 0.1577], ["N", 0.0, 0.5, 0.1707], ["N", 0.1667, 0.8333, 0.1707], ["N", 0.0, 0.0, 0.1707], ["N", 0.1667, 0.3333, 0.1707], ["N", 0.3333, 0.6667, 0.1707], ["N", 0.3333, 0.1667, 0.1707], ["N", 0.5, 0.5, 0.1707], ["N", 0.6667, 0.8333, 0.1707], ["N", 0.5, 0.0, 0.1707], ["N", 0.6667, 0.3333, 0.1707], ["N", 0.8333, 0.6667, 0.1707], ["N", 0.8333, 0.1667, 0.1707], ["Ga", 0.0, 0.5, 0.2103], ["Ga", 0.1667, 0.8333, 0.2103], ["Ga", 0.0, 0.0, 0.2103], ["Ga", 0.1667, 0.3333, 0.2103], ["Ga", 0.3333, 0.6667, 0.2103], ["Ga", 0.3333, 0.1667, 0.2103], ["Ga", 0.5, 0.5, 0.2103], ["Ga", 0.6667, 0.8333, 0.2103], ["Ga", 0.5, 0.0, 0.2103], ["Ga", 0.6667, 0.3333, 0.2103], ["Ga", 0.8333, 0.6667, 0.2103], ["Ga", 0.8333, 0.1667, 0.2103], ["N", 0.1667, 0.6667, 0.2232], ["N", 0.3333, 1.0, 0.2232], ["N", 0.1667, 0.1667, 0.2232], ["N", 0.3333, 0.5, 0.2232], ["N", 0.5, 0.8333, 0.2232], ["N", 0.5, 0.3333, 0.2232], ["N", 0.6667, 0.6667, 0.2232], ["N", 0.8333, 1.0, 0.2232], ["N", 0.6667, 0.1667, 0.2232], ["N", 0.8333, 0.5, 0.2232], ["N", 0.0, 0.8333, 0.2232], ["N", 1.0, 0.3333, 0.2232], ["H", 0.3333, 1.0, 0.2439], ["H", 0.1667, 0.1667, 0.2439], ["H", 0.3333, 0.5, 0.2439], ["H", 0.5, 0.8333, 0.2439], ["H", 0.6667, 0.6667, 0.2439], ["H", 0.6667, 0.1667, 0.2439], ["H", 0.8333, 0.5, 0.2439], ["H", 0.0, 0.8333, 0.2439], ["H", 1.0, 0.3333, 0.2439], ["O", 0.1657, 0.5227, 0.9205], ["Nb", 0.3115, 0.5993, 0.8921], ["Nb", 0.9799, 0.3331, 0.6303], ["O", 0.2475, 0.2875, 0.9132], ["Nb", 0.3231, 0.1764, 0.7391], ["O", 0.85, 0.6375, 0.7076], ["O", 0.4683, 0.6423, 0.9194], ["O", 0.3232, 0.6337, 0.605], ["O", 0.8592, 0.8591, 0.6484], ["O", 0.0522, 0.1893, 0.8625], ["O", 0.6997, 0.9607, 0.9131], ["O", 0.854, 0.2756, 0.8601], ["O", 0.0642, 0.57, 0.6885], ["O", 0.6357, 0.3113, 0.9637], ["O", 0.3065, 0.1401, 0.6063], ["Nb", 0.4515, 0.8751, 0.8382], ["O", 0.3927, 0.5776, 0.6621], ["N", 0.1787, 0.3222, 0.6069], ["Nb", 0.5179, 0.1711, 0.9404], ["O", 0.7204, 0.5499, 0.7575], ["O", 0.1505, 0.8365, 0.6068], ["N", 0.329, 0.9441, 0.858], ["O", 0.6128, 0.1651, 0.9079], ["Nb", 0.035, 0.3716, 0.9415], ["Nb", 0.6561, 0.2979, 0.6424], ["O", 0.6776, 0.4426, 0.6656], ["N", 0.8335, 0.3207, 0.6527], ["O", 0.3992, 0.4864, 0.8824], ["Nb", 0.1473, 0.9913, 0.938], ["Hf", 0.623, 0.3993, 0.7883], ["O", 0.2941, 0.4298, 0.7145], ["O", 0.8099, 0.3732, 0.7107], ["Hf", 0.3932, 0.5367, 0.8094], ["O", 0.6144, 0.9935, 0.8574], ["O", 0.1576, 0.3495, 0.9632], ["Nb", 0.0248, 0.3395, 0.8432], ["O", 0.1385, 0.8559, 0.962], ["Nb", 0.9802, 0.8034, 0.63], ["O", 0.3248, 0.1477, 0.9605], ["Nb", 0.1783, 0.1669, 0.6305], ["O", 0.377, 0.7092, 0.9654], ["Hf", 0.3607, 0.1079, 0.8287], ["O", 0.0091, 0.0049, 0.965], ["O", 0.3212, 0.7288, 0.7648], ["O", 0.6919, 0.8718, 0.6041], ["Nb", 0.9354, 0.0405, 0.7464], ["O", 0.5366, 0.6544, 0.7491], ["Nb", 0.8702, 0.5277, 0.6839], ["O", 0.3702, 0.8053, 0.9099], ["Nb", 0.3338, 0.4983, 0.6247], ["O", 0.0022, 0.1599, 0.6459], ["O", 0.8586, 0.6907, 0.6038], ["Nb", 0.2879, 0.8669, 0.7752], ["O", 0.3401, 0.709, 0.8622], ["O", 0.0018, 0.2533, 0.8106], ["O", 0.4628, 0.4734, 0.9624], ["O", 0.1138, 0.8452, 0.9078], ["Hf", 0.5151, 0.8297, 0.9399], ["O", 0.9191, 0.2196, 0.9152], ["O", 0.2607, 0.3749, 0.832], ["O", 0.1475, 0.4688, 0.649], ["Nb", 0.8516, 0.9885, 0.624], ["Nb", 0.9959, 0.5589, 0.7946], ["O", 0.6582, 0.333, 0.606], ["Hf", 0.3426, 0.5793, 0.7418], ["O", 0.8779, 0.1767, 0.9644], ["O", 0.4678, 0.7404, 0.818], ["O", 0.1011, 0.7587, 0.7871], ["O", 0.591, 0.578, 0.7012], ["Nb", 0.4265, 0.4383, 0.9254], ["O", 0.3189, 0.1904, 0.8624], ["O", 0.9468, 0.0443, 0.7831], ["O", 0.8528, 0.1549, 0.7386], ["Nb", 0.2918, 0.9105, 0.8947], ["O", 0.956, 0.6645, 0.6539], ["N", 0.8373, 0.858, 0.7343], ["N", 0.9997, 0.9969, 0.6046], ["O", 0.9891, 0.4554, 0.6039], ["O", 0.6946, 0.8694, 0.9621], ["Hf", 0.8674, 0.0297, 0.9387], ["O", 0.2939, 0.8018, 0.6563], ["O", 0.5481, 0.513, 0.8055], ["O", 0.3124, 0.0001, 0.7482], ["Hf", 0.7386, 0.1244, 0.8878], ["O", 0.4555, 0.9728, 0.6041], ["Hf", 0.4168, 0.4276, 0.6871], ["O", 0.1594, 0.4455, 0.873], ["O", 0.4372, 0.3006, 0.764], ["O", 0.8551, 0.1637, 0.6056], ["O", 0.3313, 0.6872, 0.7085], ["O", 0.156, 0.9926, 0.6468], ["Nb", 0.247, 0.6394, 0.675], ["O", 0.8195, 0.5004, 0.8059], ["O", 0.3912, 0.2468, 0.7051], ["O", 0.3164, 0.3153, 0.6516], ["Nb", 0.2381, 0.2913, 0.8725], ["O", 0.2721, 0.4425, 0.777], ["N", 0.5108, 0.0154, 0.9581], ["Nb", 0.7046, 0.6622, 0.7322], ["O", 0.4811, 0.502, 0.6059], ["O", 0.9726, 0.4657, 0.9631], ["Hf", 0.3311, 0.9689, 0.6313], ["O", 0.5368, 0.2558, 0.8179], ["O", 0.0146, 0.0107, 0.9171], ["Hf", 0.1424, 0.2199, 0.7896], ["O", 0.0804, 0.5171, 0.824], ["N", 0.1443, 0.1586, 0.747], ["O", 0.4937, 0.1324, 0.6513], ["N", 0.9871, 0.458, 0.7636], ["O", 0.2226, 0.1142, 0.8051], ["N", 0.3966, 0.9515, 0.8067], ["Nb", 0.8299, 0.3129, 0.7444], ["O", 0.6768, 0.2694, 0.7648], ["O", 0.5362, 0.3706, 0.918], ["O", 0.3356, 0.0704, 0.9159]]}, "definitions": "The barrier for holes is the channel's valence edge less the insulator's, and that for electrons is the insulator's conduction edge less the channel's. By our own rule, the glass's valence edge passes over one filled level for every 20 anions, which in oxides usually puts it 0.2 to 0.7 eV under the highest, and with nitrogen can put it further. Its conduction edge passes over up to as many empty levels that are spread over fewer than ten atoms.", "run_times": ["r²SCAN and HSE06 on the channel's crystal (4 atoms): 11 s on 16 vCPUs (Intel Xeon).", "melt, quench and vibrations of the glass with PET-MAD, 6 runs (97 atoms): 1,223 to 1,701 s each on 4 vCPUs (AMD EPYC).", "r²SCAN relaxation of the glass in the DFT code, 6 runs (97 atoms): 277 to 909 s each on 16 vCPUs (Intel Xeon).", "levels of the glass in the DFT code, once with HSE06 and twice with dielectric-dependent PBE0, 6 runs (97 atoms): 410 to 1,026 s each on 16 vCPUs (AMD EPYC, Intel Xeon).", "melt and quench of the insulator on the channel with PET-MAD, 10 runs (283 atoms): 596 to 1,910 s each on 16 vCPUs (AMD EPYC, Intel Xeon).", "r²SCAN relaxation of the stack in the DFT code, 10 runs (373 atoms): 448 to 1,454 s each on 16 vCPUs (Intel Xeon)."]}